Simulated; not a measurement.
{"series": "A free film of a compound in the phase polar orthorhombic (Pca2₁) with (111) faces, 5 layers of cations thick, at its crystal's own lattice, with 2 × (H2O taken up) on each face of the cell, with 1 × (H⁺ taken off on the polarisation's positive face and H⁺ added on its negative one) in the cell", "what_changes": "the compound", "about": "These values are gathered from the members' own records, and the series may have further members that aren't given here. A pair of members is compared in the methods that have both. The methods disagree on it if two put it in opposite orders, each by more than any stated margin, and it's otherwise too close to tell if one is within that margin. Signs are counted likewise. A percentage is null where the mean size is within the margin. Agreement between methods doesn't show that they're right.", "quantities": [{"quantity": "the mean surface energy of its two faces, against free H2O at 0 K, in J/m²", "methods_and_checks": ["Single points, in VASP unless another code is named, on r²SCAN+rVV10 structures that the learned potential PET-MAD searched, at 0 K with static nuclei. One-shot HSE06 is HSE06's energy and levels on r²SCAN+rVV10's orbitals, without self-consistency. It hasn't been checked against measurements. A search with twice the effort, from another seed, found a lower form, by over 0.02 J/m², in 3 of 34 films with an ending or moved ions that keep their phase. The largest gain was 0.09 J/m², or 8% of their mean surface energy. The records give the forms so found, but a film with no such start may have missed as much."], "members": [{"member": "HfO2", "r²SCAN+rVV10": 0.485, "r²SCAN": 0.351, "PBEsol": 0.301, "LDA": 0.25, "one-shot HSE06": 0.37}, {"member": "ZrO2", "r²SCAN+rVV10": 0.433, "r²SCAN": 0.313, "PBEsol": 0.284, "LDA": 0.236, "one-shot HSE06": 0.357}, {"member": "Hf0.5Zr0.5O2", "r²SCAN+rVV10": 0.466, "r²SCAN": 0.337, "PBEsol": 0.289, "LDA": 0.222, "one-shot HSE06": 0.363}], "agreement": {"margin": 0.02, "all methods": {"on_each_member's_sign": {"agree": 3, "disagree": 0}, "on_each_pair's_order": {"agree": 0, "disagree": 0, "too_close_to_tell": 3}}, "r²SCAN against r²SCAN+rVV10": {"on_each_member's_sign": {"agree": 3, "disagree": 0}, "on_each_pair's_order": {"agree": 2, "disagree": 0, "too_close_to_tell": 1}, "mean_difference": -0.128, "mean_absolute_difference_as_percent_of_the_mean_size": 27.7, "mean_absolute_difference_in_changes_between_members_as_percent_of_their_mean_size": 26.9}, "PBEsol against r²SCAN+rVV10": {"on_each_member's_sign": {"agree": 3, "disagree": 0}, "on_each_pair's_order": {"agree": 0, "disagree": 0, "too_close_to_tell": 3}, "mean_difference": -0.17, "mean_absolute_difference_as_percent_of_the_mean_size": 36.8, "mean_absolute_difference_in_changes_between_members_as_percent_of_their_mean_size": 67.3}, "LDA against r²SCAN+rVV10": {"on_each_member's_sign": {"agree": 3, "disagree": 0}, "on_each_pair's_order": {"agree": 0, "disagree": 0, "too_close_to_tell": 3}, "mean_difference": -0.225, "mean_absolute_difference_as_percent_of_the_mean_size": 48.8, "mean_absolute_difference_in_changes_between_members_as_percent_of_their_mean_size": 90.4}, "one-shot HSE06 against r²SCAN+rVV10": {"on_each_member's_sign": {"agree": 3, "disagree": 0}, "on_each_pair's_order": {"agree": 0, "disagree": 0, "too_close_to_tell": 3}, "mean_difference": -0.098, "mean_absolute_difference_as_percent_of_the_mean_size": 21.2, "mean_absolute_difference_in_changes_between_members_as_percent_of_their_mean_size": 75.0}}}, {"quantity": "the film's energy over the compound's usual crystal, against free H2O at 0 K, in meV per cation", "methods_and_checks": ["Single points, in VASP unless another code is named, on r²SCAN+rVV10 structures that the learned potential PET-MAD searched, at 0 K with static nuclei. One-shot HSE06 is HSE06's energy and levels on r²SCAN+rVV10's orbitals, without self-consistency. It hasn't been checked against measurements. A search with twice the effort, from another seed, found a lower form, by over 0.02 J/m², in 3 of 34 films with an ending or moved ions that keep their phase. The largest gain was 0.09 J/m², or 8% of their mean surface energy. The records give the forms so found, but a film with no such start may have missed as much."], "members": [{"member": "HfO2", "r²SCAN+rVV10": 180.7, "r²SCAN": 160.0, "PBEsol": 144.3, "LDA": 118.6, "one-shot HSE06": 175.7}, {"member": "ZrO2", "r²SCAN+rVV10": 158.4, "r²SCAN": 139.4, "PBEsol": 133.5, "LDA": 107.4, "one-shot HSE06": 164.3}, {"member": "Hf0.5Zr0.5O2", "r²SCAN+rVV10": 170.7, "r²SCAN": 150.2, "PBEsol": 137.1, "LDA": 106.3, "one-shot HSE06": 169.1}], "agreement": {"margin": 3.0, "all methods": {"on_each_member's_sign": {"agree": 3, "disagree": 0}, "on_each_pair's_order": {"agree": 2, "disagree": 0, "too_close_to_tell": 1}}, "r²SCAN against r²SCAN+rVV10": {"on_each_member's_sign": {"agree": 3, "disagree": 0}, "on_each_pair's_order": {"agree": 3, "disagree": 0}, "mean_difference": -20.1, "mean_absolute_difference_as_percent_of_the_mean_size": 11.8, "mean_absolute_difference_in_changes_between_members_as_percent_of_their_mean_size": 7.6}, "PBEsol against r²SCAN+rVV10": {"on_each_member's_sign": {"agree": 3, "disagree": 0}, "on_each_pair's_order": {"agree": 3, "disagree": 0}, "mean_difference": -31.6, "mean_absolute_difference_as_percent_of_the_mean_size": 18.6, "mean_absolute_difference_in_changes_between_members_as_percent_of_their_mean_size": 51.6}, "LDA against r²SCAN+rVV10": {"on_each_member's_sign": {"agree": 3, "disagree": 0}, "on_each_pair's_order": {"agree": 2, "disagree": 0, "too_close_to_tell": 1}, "mean_difference": -59.2, "mean_absolute_difference_as_percent_of_the_mean_size": 34.8, "mean_absolute_difference_in_changes_between_members_as_percent_of_their_mean_size": 60.1}, "one-shot HSE06 against r²SCAN+rVV10": {"on_each_member's_sign": {"agree": 3, "disagree": 0}, "on_each_pair's_order": {"agree": 3, "disagree": 0}, "mean_difference": -0.233, "mean_absolute_difference_as_percent_of_the_mean_size": 2.5, "mean_absolute_difference_in_changes_between_members_as_percent_of_their_mean_size": 48.9}}}, {"quantity": "the film's gap, in eV", "methods_and_checks": ["Single points, in VASP unless another code is named, on r²SCAN+rVV10 structures that the learned potential PET-MAD searched, at 0 K with static nuclei. One-shot HSE06 is HSE06's energy and levels on r²SCAN+rVV10's orbitals, without self-consistency. The crystals' ionisation energies in HSE06, one-shot or self-consistent, against 9 from photoemission on oxides and GaN: 7% off on average (our mark is 10%), and 3 are too large in size; the changes between them are 71% off (mark 50%), and 24 of 27 go the right way. This missed our marks. A search with twice the effort, from another seed, found a lower form, by over 0.02 J/m², in 3 of 34 films with an ending or moved ions that keep their phase. The largest gain was 0.09 J/m², or 8% of their mean surface energy. The records give the forms so found, but a film with no such start may have missed as much. With hydrogen on the faces, the levels depend on which of several nearly tied arrangements is lowest. In 33 of our first 94 watered films with several forms, those within 0.1 eV of each other differed by over 0.5 eV in the vacuum's step, and by up to 1.9 eV, or 30% of an ionisation energy. One-shot gaps are wider than self-consistent ones by 10% in TiO2, 32% in CeO2, and within 5% of them in our other compounds that had both."], "members": [{"member": "HfO2", "r²SCAN+rVV10": 4.9, "one-shot HSE06": 6.08}, {"member": "ZrO2", "r²SCAN+rVV10": 4.39, "one-shot HSE06": 5.6}, {"member": "Hf0.5Zr0.5O2", "r²SCAN+rVV10": 4.56, "one-shot HSE06": 5.78}], "agreement": {"margin": 0.05, "one-shot HSE06 against r²SCAN+rVV10": {"on_each_member's_sign": {"agree": 3, "disagree": 0}, "on_each_pair's_order": {"agree": 3, "disagree": 0}, "mean_difference": 1.2, "mean_absolute_difference_as_percent_of_the_mean_size": 26.1, "mean_absolute_difference_in_changes_between_members_as_percent_of_their_mean_size": 7.8}}}, {"quantity": "the crystal's ionisation energy through the film's faces, as their mean, in eV", "methods_and_checks": ["Single points, in VASP unless another code is named, on r²SCAN+rVV10 structures that the learned potential PET-MAD searched, at 0 K with static nuclei. One-shot HSE06 is HSE06's energy and levels on r²SCAN+rVV10's orbitals, without self-consistency. The crystals' ionisation energies in HSE06, one-shot or self-consistent, against 9 from photoemission on oxides and GaN: 7% off on average (our mark is 10%), and 3 are too large in size; the changes between them are 71% off (mark 50%), and 24 of 27 go the right way. This missed our marks. A search with twice the effort, from another seed, found a lower form, by over 0.02 J/m², in 3 of 34 films with an ending or moved ions that keep their phase. The largest gain was 0.09 J/m², or 8% of their mean surface energy. The records give the forms so found, but a film with no such start may have missed as much. With hydrogen on the faces, the levels depend on which of several nearly tied arrangements is lowest. In 33 of our first 94 watered films with several forms, those within 0.1 eV of each other differed by over 0.5 eV in the vacuum's step, and by up to 1.9 eV, or 30% of an ionisation energy. One-shot gaps are wider than self-consistent ones by 10% in TiO2, 32% in CeO2, and within 5% of them in our other compounds that had both."], "members": [{"member": "HfO2", "r²SCAN+rVV10": 6.34, "one-shot HSE06": 7.09}, {"member": "ZrO2", "r²SCAN+rVV10": 6.34, "one-shot HSE06": 7.08}, {"member": "Hf0.5Zr0.5O2", "r²SCAN+rVV10": 6.23, "one-shot HSE06": 6.98}], "agreement": {"margin": 0.05, "one-shot HSE06 against r²SCAN+rVV10": {"on_each_member's_sign": {"agree": 3, "disagree": 0}, "on_each_pair's_order": {"agree": 2, "disagree": 0, "too_close_to_tell": 1}, "mean_difference": 0.747, "mean_absolute_difference_as_percent_of_the_mean_size": 11.8, "mean_absolute_difference_in_changes_between_members_as_percent_of_their_mean_size": 9.1}}}, {"quantity": "the energy of the change from the bare film, against free H2O at 0 K, in eV for the whole cell", "methods_and_checks": ["Single points, in VASP unless another code is named, on r²SCAN+rVV10 structures that the learned potential PET-MAD searched, at 0 K with static nuclei. One-shot HSE06 is HSE06's energy and levels on r²SCAN+rVV10's orbitals, without self-consistency. It hasn't been checked against measurements. A search with twice the effort, from another seed, found a lower form, by over 0.02 J/m², in 3 of 34 films with an ending or moved ions that keep their phase. The largest gain was 0.09 J/m², or 8% of their mean surface energy. The records give the forms so found, but a film with no such start may have missed as much."], "members": [{"member": "HfO2", "r²SCAN+rVV10": -7.167, "r²SCAN": -6.453, "PBEsol": -6.287, "LDA": -7.957, "one-shot HSE06": -5.53}, {"member": "ZrO2", "r²SCAN+rVV10": -6.603, "r²SCAN": -5.914, "PBEsol": -5.751, "LDA": -7.415, "one-shot HSE06": -5.075}, {"member": "Hf0.5Zr0.5O2", "r²SCAN+rVV10": -6.779, "r²SCAN": -6.098, "PBEsol": -6.014, "LDA": -7.75, "one-shot HSE06": -5.28}], "agreement": {"margin": 0.03, "all methods": {"on_each_member's_sign": {"agree": 3, "disagree": 0}, "on_each_pair's_order": {"agree": 3, "disagree": 0}}, "r²SCAN against r²SCAN+rVV10": {"on_each_member's_sign": {"agree": 3, "disagree": 0}, "on_each_pair's_order": {"agree": 3, "disagree": 0}, "mean_difference": 0.695, "mean_absolute_difference_as_percent_of_the_mean_size": 10.1, "mean_absolute_difference_in_changes_between_members_as_percent_of_their_mean_size": 5.9}, "PBEsol against r²SCAN+rVV10": {"on_each_member's_sign": {"agree": 3, "disagree": 0}, "on_each_pair's_order": {"agree": 3, "disagree": 0}, "mean_difference": 0.832, "mean_absolute_difference_as_percent_of_the_mean_size": 12.2, "mean_absolute_difference_in_changes_between_members_as_percent_of_their_mean_size": 20.4}, "LDA against r²SCAN+rVV10": {"on_each_member's_sign": {"agree": 3, "disagree": 0}, "on_each_pair's_order": {"agree": 3, "disagree": 0}, "mean_difference": -0.858, "mean_absolute_difference_as_percent_of_the_mean_size": 12.5, "mean_absolute_difference_in_changes_between_members_as_percent_of_their_mean_size": 32.1}, "one-shot HSE06 against r²SCAN+rVV10": {"on_each_member's_sign": {"agree": 3, "disagree": 0}, "on_each_pair's_order": {"agree": 3, "disagree": 0}, "mean_difference": 1.55, "mean_absolute_difference_as_percent_of_the_mean_size": 22.7, "mean_absolute_difference_in_changes_between_members_as_percent_of_their_mean_size": 24.5}}}, {"quantity": "the mean surface stress, in N/m", "methods_and_checks": ["Single points, in VASP unless another code is named, on r²SCAN+rVV10 structures that the learned potential PET-MAD searched, at 0 K with static nuclei. One-shot HSE06 is HSE06's energy and levels on r²SCAN+rVV10's orbitals, without self-consistency. It hasn't been checked against measurements. A search with twice the effort, from another seed, found a lower form, by over 0.02 J/m², in 3 of 34 films with an ending or moved ions that keep their phase. The largest gain was 0.09 J/m², or 8% of their mean surface energy. The records give the forms so found, but a film with no such start may have missed as much."], "members": [{"member": "HfO2", "r²SCAN+rVV10": 2.76}, {"member": "ZrO2", "r²SCAN+rVV10": 2.58}, {"member": "Hf0.5Zr0.5O2", "r²SCAN+rVV10": 1.92}]}, {"quantity": "the vacuum's level beside the polarisation's negative face, over that beside its positive one, in eV", "methods_and_checks": ["Single points, in VASP unless another code is named, on r²SCAN+rVV10 structures that the learned potential PET-MAD searched, at 0 K with static nuclei. One-shot HSE06 is HSE06's energy and levels on r²SCAN+rVV10's orbitals, without self-consistency. It hasn't been checked against measurements. A search with twice the effort, from another seed, found a lower form, by over 0.02 J/m², in 3 of 34 films with an ending or moved ions that keep their phase. The largest gain was 0.09 J/m², or 8% of their mean surface energy. The records give the forms so found, but a film with no such start may have missed as much. With hydrogen on the faces, the levels depend on which of several nearly tied arrangements is lowest. In 33 of our first 94 watered films with several forms, those within 0.1 eV of each other differed by over 0.5 eV in the vacuum's step, and by up to 1.9 eV, or 30% of an ionisation energy."], "members": [{"member": "HfO2", "r²SCAN+rVV10": 0.33, "r²SCAN": 0.33, "PBEsol": 0.32, "LDA": 0.33}, {"member": "ZrO2", "r²SCAN+rVV10": 0.48, "r²SCAN": 0.48, "PBEsol": 0.45, "LDA": 0.46}, {"member": "Hf0.5Zr0.5O2", "r²SCAN+rVV10": 0.06, "r²SCAN": 0.07, "PBEsol": 0.03, "LDA": 0.02}], "agreement": {"margin": 0.05, "all methods": {"on_each_member's_sign": {"agree": 2, "disagree": 0, "too_close_to_tell": 1}, "on_each_pair's_order": {"agree": 3, "disagree": 0}}, "r²SCAN against r²SCAN+rVV10": {"on_each_member's_sign": {"agree": 3, "disagree": 0}, "on_each_pair's_order": {"agree": 3, "disagree": 0}, "mean_difference": 0.00333, "mean_absolute_difference_as_percent_of_the_mean_size": 1.1, "mean_absolute_difference_in_changes_between_members_as_percent_of_their_mean_size": 2.4}, "PBEsol against r²SCAN+rVV10": {"on_each_member's_sign": {"agree": 2, "disagree": 0, "too_close_to_tell": 1}, "on_each_pair's_order": {"agree": 3, "disagree": 0}, "mean_difference": -0.0233, "mean_absolute_difference_as_percent_of_the_mean_size": 8.0, "mean_absolute_difference_in_changes_between_members_as_percent_of_their_mean_size": 4.8}, "LDA against r²SCAN+rVV10": {"on_each_member's_sign": {"agree": 2, "disagree": 0, "too_close_to_tell": 1}, "on_each_pair's_order": {"agree": 3, "disagree": 0}, "mean_difference": -0.02, "mean_absolute_difference_as_percent_of_the_mean_size": 6.9, "mean_absolute_difference_in_changes_between_members_as_percent_of_their_mean_size": 9.5}}}, {"quantity": "the polar shift in the film's middle, as a percentage of the crystal's", "methods_and_checks": ["Single points, in VASP unless another code is named, on r²SCAN+rVV10 structures that the learned potential PET-MAD searched, at 0 K with static nuclei. One-shot HSE06 is HSE06's energy and levels on r²SCAN+rVV10's orbitals, without self-consistency. It hasn't been checked against measurements. A search with twice the effort, from another seed, found a lower form, by over 0.02 J/m², in 3 of 34 films with an ending or moved ions that keep their phase. The largest gain was 0.09 J/m², or 8% of their mean surface energy. The records give the forms so found, but a film with no such start may have missed as much. With hydrogen on the faces, the levels depend on which of several nearly tied arrangements is lowest. In 33 of our first 94 watered films with several forms, those within 0.1 eV of each other differed by over 0.5 eV in the vacuum's step, and by up to 1.9 eV, or 30% of an ionisation energy."], "members": [{"member": "HfO2", "r²SCAN+rVV10": 104.0}, {"member": "ZrO2", "r²SCAN+rVV10": 105.0}, {"member": "Hf0.5Zr0.5O2", "r²SCAN+rVV10": 105.0}]}]}